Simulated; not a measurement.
{"formula": "KCa(CO3)F", "space_group": "P-6m2", "property": "electric field gradients and quadrupole couplings", "method": {"name": "r²SCAN", "program": "dft", "known_error": "In our tests on 74 crystals, 83 quadrupole couplings of various elements lay typically 10% from the measured ones, and within 25% four times in five, though small ones can be far off."}, "notes": ["The gradients are for atoms at rest. Vzz is the tensor's principal value of largest size. A coupling is the size of eQVzz/h, for the isotope's tabulated quadrupole moment Q (Stone, IAEA, INDC(NDS)-0833, 2021).", "The remaining notes are on the crystal's structure and ground state.", "The gap in r²SCAN is typically 20 to 30% too narrow, by our tests."], "caution": "Some of these results are doubtful; see the notes after them.", "values": {"sites": {"K": {"Vzz_1e21_V_per_m2": -2.81, "asymmetry": 0.0, "Vzz_axis": "along c", "isotope": "39K", "quadrupole_coupling_size_MHz": 4.1, "highest_NQR_line_MHz": 2.05}, "Ca": {"Vzz_1e21_V_per_m2": -2.26, "asymmetry": 0.0, "isotope": "43Ca", "quadrupole_coupling_size_MHz": 2.23, "highest_NQR_line_MHz": 0.479}, "C": {"Vzz_1e21_V_per_m2": 3.23, "asymmetry": 0.0}, "O": {"Vzz_1e21_V_per_m2": 10.8, "asymmetry": 0.88, "isotope": "17O", "quadrupole_coupling_size_MHz": 6.69, "highest_NQR_line_MHz": 1.8}, "F": {"Vzz_1e21_V_per_m2": 0.79, "asymmetry": 0.0}}}, "structure": {"cell": {"a": 5.079, "c": 4.457}, "sites": [["K", "1a", 0, 0, 0], ["Ca", "1d", "1/3", "2/3", 0.5], ["C", "1f", "2/3", "1/3", 0.5], ["O", "3k", 0.8127, 0.1873, 0.5], ["F", "1c", "1/3", "2/3", 0]], "relaxed_in": "r²SCAN", "starting_structure": "a measured one from the Crystallography Open Database"}, "ground_state": {"method": "r²SCAN", "program": "dft", "energy_above_hull_meV_per_atom": 0, "magnetic_order": "none"}, "notes_on_the_results": {"notes": ["Where the asymmetry is near 1, Vzz's sign and axis say little."]}, "run_times": {"this_property": ["r²SCAN single point with electric field gradients (7 atoms, 576 k-points): 7 s on 4 vCPUs (AMD EPYC)."]}}